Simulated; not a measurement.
{"formula": "MnAl2Te4", "space_group": "P-42m", "property": "magnetic ground state among collinear orders", "method": {"name": "r²SCAN+rVV10", "program": "dft", "known_error": "On insulators without a U in our tests, it told rightly whether a magnet has a net moment or is an antiferromagnet in 124 of 135, missed measured ordered moments by 0.4 μB on average, and gave an order to 9 of 22 that really have none. Its competing phases and elements may have used any of our builds. Put on one zero, their energies agreed within 0.13 meV per atom in nine of ten, but about one magnetic run in fifty ended in another state."}, "notes": ["The moments are spins alone, and a site's is that within a sphere whose radius is about 0.4 of its atom's shortest bond.", "The values with spin–orbit coupling rest on a further run, with no atom moved and the spins started along c. All the others leave it out.", "Without a U, the gap in r²SCAN+rVV10 of a compound with moments on an open d shell can be several times too narrow."], "caution": "Some of these results are doubtful; see the notes after them.", "structure": {"cell": {"a": 5.929, "c": 6.23}, "sites": [["Mn", "1a", 0, 0, 0], ["Al", "2f", 0.5, 0, 0.5], ["Te", "4n", 0.2685, 0.2685, 0.2437]], "relaxed_in": "r²SCAN+rVV10", "starting_structure": "a calculated one from the Alexandria database"}, "values": {"magnetic_order": "antiferromagnetic", "kind_of_order_is_decided_in_this_method": true, "net_moment_μB_per_formula_unit": 0.0, "site_moments_μB": {"Mn": [4.35, -4.35]}, "with_spin_orbit": {"sizes_of_spin_moments_μB": {"Mn": 4.35}}, "without_it_on_the_same_k_points": {"sizes_of_spin_moments_μB": {"Mn": 4.35}}, "list_of_orders": [{"order": "the ground state's order (spins opposed in all of the Mn–Mn pairs at 5.93 Å and none at 6.23 Å)", "energy_meV_per_magnetic_atom": -11.1}, {"order": "spins opposed in half of the Mn–Mn pairs at 5.93 Å and all at 6.23 Å", "energy_meV_per_magnetic_atom": -8.2}, {"order": "spins opposed in half of the Mn–Mn pairs at 5.93 Å and none at 6.23 Å", "energy_meV_per_magnetic_atom": -7.7}, {"order": "spins opposed in none of the Mn–Mn pairs at 5.93 Å and all at 6.23 Å", "energy_meV_per_magnetic_atom": -7.4}, {"order": "parallel spins", "energy_meV_per_magnetic_atom": 0}]}, "ground_state": {"method": "r²SCAN+rVV10", "program": "dft", "energy_above_hull_meV_per_atom": 10}, "notes_on_the_results": {"notes": ["By their coarse meshes of k-points, the list's energies can be several meV off.", "The crystal lies 10 meV per atom above another structure of this formula, one built by analogy with a form of MnIn₂Te₄, in space group I-4.", "Spins are opposed in all of the Mn–Mn pairs at 5.93 Å and in none at 6.23 Å. The spins form alternating (110) layers, 4.2 Å apart.", "This is the lowest state found from six collinear starts. The list's distances and energies, per Mn, are from rougher runs with fewer k-points, on the structure relaxed from parallel spins. With the full k-points, and relaxed only where that promised a gain, this state lies 11.2 meV per Mn below parallel spins. Relaxing this order promised next to no gain, so its structure is the one to which the parallel start relaxed. The list leaves out further states, from −4.1 up."]}}